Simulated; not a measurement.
{"formula": "NdVO4", "space_group": "I4_1/amd", "property": "band gap", "method": {"name": "HSE06, without phonons or spin–orbit coupling", "program": "our DFT code"}, "notes": ["Real 4f levels can lie within the gap, and absorb light below it.", "The remaining notes are on the crystal's structure and ground state.", "Nd is calculated as trivalent, with its 4f electrons held in the core, so their moment and levels are left out. Its PAW file is pslibrary's, regenerated with an added f projector that was set by agreement with VASP."], "structure": {"origin_choice": 2, "cell": {"a": 7.362, "c": 6.437}, "sites": [["Nd", "4a", 0, 0.75, 0.125], ["V", "4b", 0, 0.25, 0.375], ["O", "16h", 0, 0.0707, 0.2062]], "relaxed_in": "r²SCAN", "starting_structure": "a measured one from the Crystallography Open Database"}, "values": {"band_gap_eV": 4.52, "gap_type": "direct", "valence_top_at": "Γ", "conduction_bottom_at": "Γ", "least_direct_gap_eV": 4.52}, "measured": ["The measured optical gap is 3.72 eV, at room temperature, by reflectance and optical absorption, on a single crystal, taken here to be of the form with space group I4_1/amd (Panchal et al., arXiv:1201.5248, 2012). The calculation holds the 4f electrons of Nd in the core, and so leaves out their levels, which may set a measured gap.", "A measured optical gap includes the effect of vibrations, which usually narrow it, by as much as 1 eV in the widest gaps. The exciton's binding lowers it too, and only some calculations include that. It can lie above a calculated one where the gap is indirect or forbidden, or where it is read from a Tauc plot, which depends on the kind of transition that is assumed.", "Measured: band gap 3.72 eV (optical absorption).", "Measured: optical gap 3.72 eV (zircon, single crystal, 298 K, UV-vis absorption).", "Measured: optical gap 3.72 eV (zircon, single crystal, 298 K, direct, from Urbach-edge fit, optical absorption)."], "ground_state": {"method": "r²SCAN", "program": "our DFT code", "energy_above_hull_meV_per_atom": 0, "band_gap_eV": 3.38, "magnetic_order_without_4f_moments": "none"}, "notes_on_the_results": {"notes": ["The remaining notes are on the crystal's structure and ground state.", "An estimate puts this formula's other structure higher. It rests on a stored DFT result in our DFT code's r²SCAN+rVV10, shifted by a fit to the scale of our DFT code's r²SCAN. Only the shift depends on a structure that a learned potential relaxed."], "on_the_method": {"known_error": "In our tests on 35 oxides of early transition metals to which it gave over 4 eV, HSE06's gap was always wider than the measured one, mostly an edge of absorption, by 1.0 eV on average."}}, "run_times": {"this_property": ["Our DFT code, HSE06 single point with band energies (12 atoms, 3×3×3 k-mesh, bands at 5 k-points): 44 s on 16 vCPUs (AMD EPYC)."]}}